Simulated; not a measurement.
{"formula": "Na3AcO3", "space_group": "Pm-3m", "property": "refractive index and optical absorption", "method": {"name": "r²SCAN by independent particles, moved to HSE06's gap, without excitons, local fields, phonons or spin–orbit coupling", "program": "dft", "known_error": "In our tests on 54 crystals with direct gaps over 1.2 eV, it missed the refractive index measured below the gap by 3% on average, while Abbe numbers were about a quarter too high, and absorption near the edge was often only half the measured."}, "notes": ["The onsets share the error of HSE06's gap. In our tests on 150 semiconductors to which it gave 1 to 4 eV, HSE06 missed the measured gap by 0.3 eV on average, and was up to about 1 eV too narrow in ionic ones.", "The remaining notes are on the crystal's structure and ground state.", "With spin–orbit coupling a gap in r²SCAN is usually too narrow, so it needn't be nearer the real one than the gap without."], "caution": "Some of these results are doubtful; see the notes after them.", "structure": {"cell": {"a": 4.994}, "sites": [["Na", "3c", 0, 0.5, 0.5], ["Ac", "1a", 0, 0, 0], ["O", "3d", 0.5, 0, 0]], "relaxed_in": "r²SCAN", "starting_structure": "a calculated one from the Alexandria database"}, "values": {"refractive_index_at_long_wavelengths": 1.79, "electronic_permittivity": 3.19, "refractive_index_at_589_nm": 1.85, "abbe_number": null, "onset_of_direct_absorption_at_1_per_μm_eV": 1.78, "onset_above_band_gap_eV": 0.06, "onset_of_direct_absorption_at_10_per_μm_eV": 3.72, "direct_absorption_at_589_nm_per_μm": 1.6, "efficiency_of_an_ideal_solar_cell_0.5_μm_thick_by_direct_absorption_percent": 21.9}, "ground_state": {"method": "r²SCAN", "program": "dft", "energy_above_hull_meV_per_atom": 41, "magnetic_order": "none"}, "notes_on_the_results": {"notes": ["Every transition is moved up by 0.92 eV, which makes the least direct gap 1.72 eV, as in HSE06. That is also its band gap.", "The transition across r²SCAN's least direct gap, at Γ, is weak: its Kane energy 2|p|²/m is 0.32 eV, as a mean over polarisations. That is summed over the 3 transitions within about 0.03 eV of the lowest. The first transition at that point whose mean Kane energy is 1 eV or more lies 1.56 eV higher.", "Up to 9 eV, the mean ε₂, smoothed by 0.1 eV, has peaks of 1.7 at 4.5 eV, 2.3 at 5.9 eV and 4.8 at 8.1 eV.", "Light of 589 nm lies above the direct gap, so the index there is the real part of a complex one, which we haven't tested and which can change fast with the wavelength. The index doesn't rise from 656 nm to 486, where it is 1.87 and 1.85, so it has no Abbe number.", "Sunlight (AM1.5G) offers 22.0 mA/cm² above the band gap of 1.72 eV, of which a film 500 nm thick on a mirror, with no reflection at its front, absorbs 16.9. With only the radiative loss of a perfect absorber with that gap, a film's efficiency would be 21.9%. That is as uncertain as the absorption near the edge.", "The shift exceeds the gap that it corrects, so the strength of the absorption near the edge is uncertain.", "Spin–orbit coupling, which is left out, narrows the least direct gap by 0.44 eV, and may move the onsets by as much. The absorption at 589 nm could then be much stronger. A solar cell's efficiency could be far from this one.", "The remaining notes are on the crystal's structure and ground state.", "At its size, the gap in r²SCAN is typically 20 to 40% too narrow, by our tests, and can be under half the real one."]}, "run_times": {"this_property": ["HSE06 single point (7 atoms, 128 k-points): 15 s on 16 vCPUs (Intel Xeon).", "r²SCAN single point with independent-particle optics, 2 runs (7 atoms, 256 k-points): 11 s (1 k-point for the optics, 23 empty bands) and 1.8 min (38 empty bands, k·p interpolation between the k-points) on 4 vCPUs (Intel Xeon).", "Together these used 12 vCPU-minutes."]}}